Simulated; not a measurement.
{"formula": "C13H9BF2N2O", "space_group": "Cc", "property": "effective masses", "method": {"name": "r²SCAN+rVV10 without spin–orbit coupling or phonons, as the bare bands' conductivity masses, averaged over each edge's carriers at 300 K", "program": "The DFT code and BoltzTraP2 26.3.1"}, "notes": ["A carrier's mass is the harmonic mean over directions.", "The distance to the next band is the least at one k-point, among the states within 0.1 eV of the edge.", "Values are capped at 50 mₑ. A heavier mass is only rough, and the interpolation's noise can make it far too light.", "Coordinates of k are in the reciprocal axes of the conventional cell."], "caution": "The crystal's structure or ground state is in some doubt; see the notes after the results.", "structure": {"cell": {"a": 16.479, "b": 9.824, "c": 7.192, "beta": 111.57}, "sites": [["C", "4a", 0, 0.0225, 0], ["C", "4a", 0.0378, 0.1027, 0.5855], ["C", "4a", 0.1215, 0.075, 0.7192], ["C", "4a", 0.1331, 0.0658, 0.2162], ["C", "4a", 0.2275, 0.3402, 0.6138], ["C", "4a", 0.2602, 0.4614, 0.6955], ["C", "4a", 0.3253, 0.2501, 0.1425], ["C", "4a", 0.3426, 0.1119, 0.138], ["C", "4a", 0.3536, 0.4492, 0.7667], ["C", "4a", 0.3695, 0.3183, 0.7217], ["C", "4a", 0.3974, 0.3089, 0.2959], ["C", "4a", 0.4174, 0.4455, 0.3563], ["C", "4a", 0.4245, 0.0884, 0.2868], ["H", "4a", 0.0063, 0.2008, 0.5565], ["H", "4a", 0.1676, 0.1471, 0.8132], ["H", "4a", 0.1624, 0.3018, 0.5404], ["H", "4a", 0.1891, 0.1271, 0.3004], ["H", "4a", 0.2223, 0.4523, 0.2078], ["H", "4a", 0.2687, 0.3041, 0.0449], ["H", "4a", 0.3022, 0.0356, 0.0391], ["H", "4a", 0.4283, 0.2637, 0.7369], ["H", "4a", 0.462, -0.0045, 0.3269], ["B", "4a", 0.047, 0.2777, 0.0486], ["O", "4a", 0.2941, 0.2518, 0.6281], ["N", "4a", 0.0609, 0.1239, 0.0856], ["N", "4a", 0.4571, 0.2057, 0.3809], ["F", "4a", 0.0479, 0.3421, 0.224], ["F", "4a", 0.1119, 0.3337, -0.0079]], "relaxed_in": "r²SCAN+rVV10", "starting_structure": "a measured one from the Crystallography Open Database"}, "values": {"electron_mass_mₑ": 4.2, "electron_masses_by_direction_mₑ": {"along b": 2.0, "along c": 4.6, "normal to the bc plane": "over 50"}, "electron_density_of_states_mass_mₑ": 5.7, "effective_density_of_conduction_states_at_300_K_per_cm3": 3.4e+20, "conduction_bottom_at": "near k = (0, 0.57, 0)", "distance_to_the_next_conduction_band_eV": 0.09, "hole_mass_mₑ": 7.2, "hole_masses_by_direction_mₑ": {"along b": 6.2, "at 7° from the normal to the ab plane": 6.5, "at 7° from a": 9.9}, "hole_density_of_states_mass_mₑ": 7.2, "effective_density_of_valence_states_at_300_K_per_cm3": 4.8e+20, "valence_top_at": "near k = (0, 0.57, 0)", "distance_to_the_next_valence_band_eV": 0.02}, "ground_state": {"method": "r²SCAN+rVV10", "program": "dft", "energy_above_hull_meV_per_atom": 270, "magnetic_order": "none"}, "notes_on_the_results": {"notes": ["Electrons, whose edge lies at a point near k = (0, 0.57, 0): 2.04 mₑ along b, 4.63 along c and 70 normal to the bc plane, with a harmonic mean of 4.17. Their density-of-states mass, with all bands and valleys, is 5.72 mₑ. At the edge's own wavevector, the next band lies 0.24 eV higher. Among the states within 0.1 eV of the edge, that vertical distance falls to about 0.09 eV.", "The remaining notes are on the crystal's structure and ground state.", "Its volume ends 5% smaller than in the measured structure from which it began. The calculation leaves out thermal and zero-point expansion.", "In our tests on crystals of molecules, so narrow a gap in r²SCAN+rVV10 was typically 25 to 40% narrower than HSE06's, which may itself be too narrow."], "on_the_method": {"known_error": "We have no test on crystals of molecules or on bands as narrow as its electrons' and holes', whose masses depend strongly on the functional, and whose real carriers often hop as small polarons."}}, "run_times": {"this_property": ["r²SCAN+rVV10 single point with band energies, 6 runs (56 atoms, 24 k-points): from 18 s (bands at 1 k-point) to 97 s (bands at 320 k-points) on 16 vCPUs, summing to 5.1 min.", "BoltzTraP2, band interpolation and Boltzmann transport (56 atoms, 6 bands, 373 irreducible k-points): 3 s on 4 vCPUs (Intel Xeon).", "Together these used 82 vCPU-minutes."]}}